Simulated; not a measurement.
{"formula": "BiScCl6", "space_group": "C2", "property": "one free layer's structure and bands, and the energy to peel it off the crystal", "method": {"name": "r²SCAN+rVV10, with HSE06 for the gap that is marked so", "program": "dft", "known_error": "In our tests its exfoliation energies lay within the wide scatter of measurements for three crystals and 35% under the one measurement for a fourth, the gaps of 11 monolayers were on average a fifth narrower than tunnelling spectra give on a substrate (which itself narrows them), and the ionisation energies of three dichalcogenides were within 0.15 eV of the usual values on a substrate, so that with the narrow gaps their affinities came out 0.4 to 0.6 eV too large, while wide-gap BN's ionisation energy was 1.5 eV too small. Those tests were all without HSE06."}, "notes": ["The layer's other figures leave out spin–orbit coupling.", "The shortest contact between the crystal's layers is Cl–Cl.", "The layer was relaxed with about 14 Å of vacuum between its images, keeping its symmetry, and wasn't tested for distortions or unstable vibrations. Its cell is converged to about 0.3% by its stress, with any steps made between relaxations in fixed cells.", "The space group and the ground state are the bulk crystal's, as are the sizes of the errors in the later notes, though their warnings about the method hold for the layer too.", "The remaining notes are on the crystal's structure and ground state.", "Without spin–orbit coupling, the gap in r²SCAN+rVV10 of a compound of Pb, Bi or Po can be far wider than the real one, as it is in PbTe and Bi₂Te₃.", "With spin–orbit coupling a gap in r²SCAN+rVV10 is usually too narrow, so it needn't be nearer the real one than the gap without."], "caution": "Some of these results are doubtful; see the notes after them.", "structure": {"free_layer": {"layer_group_in_its_standard_setting": "p312", "cell": {"a": 6.692, "b": 6.692, "gamma": 120.0}, "columns": ["element", "x", "y", "height_Å"], "atoms": [["Bi", 0.6667, 0.3333, 0.0], ["Sc", 0.0, 0.0, 0.0], ["Cl", 0.308, 0.0095, -1.455], ["Cl", 0.7014, 0.692, -1.455], ["Cl", 0.9905, 0.2986, -1.455], ["Cl", 0.308, 0.2986, 1.455], ["Cl", 0.7014, 0.0095, 1.455], ["Cl", 0.9905, 0.692, 1.455]], "relaxed_in": "r²SCAN+rVV10"}, "bulk_crystal": {"cell": {"a": 6.673, "b": 11.583, "c": 6.275, "beta": 110.69}, "sites": [["Bi", "2a", 0, 0, 0], ["Sc", "2a", 0, 0.3319, 0], ["Cl", "4c", 0.2272, 0.3344, 0.759], ["Cl", "4c", 0.227, 0.1787, 0.2508], ["Cl", "4c", 0.2382, 0.4834, 0.2468]], "relaxed_in": "r²SCAN+rVV10", "starting_structure": "a calculated one from the Open Quantum Materials Database"}}, "values": {"exfoliation_energy_meV_per_Å2": 10.2, "exfoliation_energy_meV_per_atom": 49, "layer_band_gap_eV": 4.12, "layer_gap_is_direct": true, "layer_valence_top_at": "a point 0.5 of the way from Γ to K", "layer_conduction_bottom_at": "a point 0.5 of the way from Γ to K", "layer_band_gap_hse06_eV": 5.06, "layer_band_gap_with_spin_orbit_eV": 3.37, "layer_ionisation_energy_eV": 7.98, "layer_electron_affinity_eV": 3.86, "layer_magnetic_order": "none", "layer_thickness_between_outermost_nuclei_Å": 2.91, "layer_strain_when_freed_percent": {"least": 0.0, "greatest": 0.3}, "layer_spacing_in_the_crystal_Å": 5.87, "shortest_contact_between_layers_Å": 3.58}, "ground_state": {"method": "r²SCAN+rVV10", "program": "dft", "energy_above_hull_meV_per_atom": 15, "magnetic_order": "none"}, "notes_on_the_results": {"notes": ["Where the edges lie is less sure than the gap, since other valleys may come close.", "In HSE06, by the DFT code, at the same positions and without spin–orbit coupling, the layer's gap is 5.06 eV, direct or nearly so. The crystal's gap in HSE06 is 4.90 eV.", "In the DFT code's r²SCAN+rVV10, the layer's gap is 3.37 eV with spin–orbit coupling and 4.12 eV without."]}, "run_times": {"this_property": ["r²SCAN+rVV10 single point, 11 runs (8 atoms): from 13 s (16 k-points, cell with vacuum) to 27 s (80 k-points) on 4 vCPUs (Intel Xeon), summing to 3.9 min.", "r²SCAN+rVV10 relaxation in a fixed cell, 4 runs (8 atoms, 16 k-points, cell with vacuum): from 5 s to 7 s (both of those: 4 steps) on 16 vCPUs (AMD EPYC), summing to 25 s.", "r²SCAN+rVV10 single point with band energies, 4 runs (8 atoms, 16 k-points, cell with vacuum): from 7 s to 10 s (both of those: bands at 29 k-points) on 16 vCPUs (AMD EPYC), summing to 31 s.", "HSE06 single point with band energies, 2 runs (8 atoms): 23 s (3×3×3 k-mesh, bands at 5 k-points) and 24 s (12 k-points, bands at 2 k-points, cell with vacuum) on 16 vCPUs.", "r²SCAN+rVV10+SOC single point with band energies, 2 runs (8 atoms, 12 k-points, cell with vacuum): 8 s (bands at 8 k-points) and 9 s (with a search for the band edges over many further k-points) on 16 vCPUs (AMD EPYC).", "Together these used 47 vCPU-minutes."]}}